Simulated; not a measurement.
{"formula": "NaInSe2", "space_group": "R-3m", "property": "relaxed structure and ground state", "method": {"name": "HSEsol", "program": "dft", "in_general": "The crystal is relaxed with density functional theory in a plane-wave PAW code, using HSEsol, a hybrid of PBEsol with a quarter of exact exchange at short range, with spin. DFT starts from a learned potential's guess (PET-MAD or PET-OMat) where that lies near the starting structure, and from the starting structure too where the guess goes far. A few collinear magnetic orders are tried wherever a moment survives, and the relaxation keeps the starting symmetry unless such an order lowers it. All this is at 0 K, for perfectly ordered crystals, without zero-point energy, spin–orbit coupling, a Hubbard U or long-range dispersion forces. Here r²SCAN relaxes each crystal first and searches its magnetic orders. HSEsol then relaxes it again on a coarser k-mesh, and its energy is corrected to the usual mesh by the change that r²SCAN shows between the two. In HSE06, where we tested it, that leaves an error of about 2 meV per atom in an insulator, and up to 20 in a metal. Where both functionals give a crystal no moments and a gap of over 0.15 eV, and r²SCAN shows that the coarser mesh displaces its structure, that is corrected in the same way.", "caveats": ["HSEsol keeps HSE06's screening length, which HSE06's authors chose partly by its agreement with 13 solids' measured band gaps, and this crystal may have been among them."]}, "structure": {"cell": {"a": 3.953, "c": 20.778}, "sites": [["Na", "3a", 0, 0, 0], ["In", "3b", 0, 0, 0.5], ["Se", "6c", 0, 0, 0.2399]], "relaxed_in": "HSEsol", "starting_structure": "a measured one from the Crystallography Open Database", "before_relaxation": {"space_group": "R-3m", "cell": {"a": 3.972, "c": 20.89}, "sites": [["Na", "3a", 0, 0, 0], ["In", "3b", 0, 0, 0.5], ["Se", "6c", 0, 0, 0.24]]}}, "values": {"volume_Å3_per_atom": 23.43, "density_g_per_cm3": 5.24, "formation_energy_eV_per_atom": -0.943, "band_gap_eV": 1.83, "least_direct_gap_eV": 2.12, "magnetic_order": "none"}, "measured": ["Measured at an unlisted temperature: a = 3.972 Å and c = 20.890 Å (Hoppe et al., Zeitschrift für anorganische und allgemeine Chemie 309, 49, 1961; COD 1537426). The relaxed volume is 1.5% smaller. In the measured cell, the relaxed fractional coordinates put every atom within 0.01 Å of its measured place."], "notes_on_the_results": {"notes": ["Relaxed NaInSe₂: space group R-3m, 4 atoms in the primitive cell, 23.43 Å³ per atom, 5.24 g/cm³", "Neighbours: Na has 6 Se at 3.00 Å [NaSe₆ octahedron, angles 83 to 97°]. In has 6 Se at 2.74 Å [InSe₆ octahedron]. Se has 3 In at 2.74 Å and 3 Na at 3.00 Å. The shortest Na–Na distance is 3.95 Å and In–In 3.95 Å.", "Formation energy: −0.943 eV per atom, from bcc Na (space group Im-3m), tetragonal In (space group I4/mmm) and trigonal Se (space group P3_121).", "Magnetism: no moments.", "r²SCAN had relaxed the crystal to 24.08 Å³ per atom.", "Band gap (HSEsol): 1.83 eV, indirect, from a point near k = (0, 0.14, 0.97) to the zone-boundary point k = (0, 0.5, 1). The least direct gap is 2.12 eV, at the zone-boundary point k = (0, 0.5, 1). On this structure r²SCAN's gap is 1.56 eV, and its least direct gap is 1.82 eV. Here k is in the reciprocal axes of the conventional cell."]}, "run_times": {"this_calculation": ["r²SCAN single point, 4 runs (4 atoms): from 2 s (50 k-points) to 6 s (500 k-points) on 4 vCPUs (Intel Xeon), summing to 17 s.", "r²SCAN relaxation (4 atoms, 108 k-points, 5 steps): 9 s on 4 vCPUs (Intel Xeon).", "HSEsol relaxation (4 atoms, 50 k-points, 5 steps): 29 s on 16 vCPUs (AMD EPYC).", "r²SCAN single point with band energies, 3 runs (4 atoms, 108 k-points): from 5 s (bands at 81 k-points) to 5 s (bands at 24 k-points) on 4 vCPUs (Intel Xeon), summing to 15 s.", "HSEsol single point with band energies (4 atoms, 108 k-points, bands at 1 k-point): 9 s on 16 vCPUs (AMD EPYC).", "Together these used 13 vCPU-minutes."]}}